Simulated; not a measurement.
{"formula": "PbSe2", "space_group": "Pa-3", "property": "point defect", "of": {"defect": "Se vacancy"}, "method": {"name": "r²SCAN+rVV10 supercell at one k-point, searched from several starting structures in PBEsol, corrected for its size, and set against HSE06's band edges", "program": "VASP 6.6.1, with our DFT code for the band edges and the permittivity, and pydefect 0.10.1 for the correction", "known_error": "Seven anion vacancies' levels were 0.6 eV from measured ones on average; formation energies were 0.5 eV off for Schottky and Frenkel pairs, nearly all in halides, and a like calculation of neutral oxygen vacancies was 0.8 eV off."}, "notes": ["Charges from +4 to 0 were calculated, in a supercell of 48 atoms whose images lie 12.4 Å apart. There, at one mean-value k-point, away from Γ, VASP relaxed five defect structures with PBEsol, and then, with r²SCAN+rVV10, the best at each charge that the defect held. A relaxation stops, often at its first step in the second functional, once it is predicted to gain under 4 meV more in the first or 8 meV in the second, and that gain is counted. One that runs out of steps may have up to 50 meV left. The size correction (after Kumagai and Oba) uses a static permittivity of 24.", "The remaining notes are on the crystal's structure and ground state.", "The ground state's two gaps alone don't show whether spin–orbit coupling has inverted the bands.", "Without spin–orbit coupling, the gap in r²SCAN+rVV10 of a compound of Pb, Bi or Po can be far wider than the real one, as it is in PbTe and Bi₂Te₃.", "With spin–orbit coupling a gap in r²SCAN+rVV10 is usually too narrow, unless the bands are inverted, so it needn't be nearer the real one than the gap without."], "caution": "Some of these results are doubtful; see the notes after them.", "structure": {"cell": {"a": 7.179}, "sites": [["Pb", "4a", 0, 0, 0], ["Se", "8c", 0.4048, 0.4048, 0.4048]], "relaxed_in": "r²SCAN+rVV10", "starting_structure": "a calculated one from the Open Quantum Materials Database"}, "values": {"host_band_gap_eV": 0.92, "stable_charges": [0], "further_charges_may_be_stable": true, "transition_levels": [], "formation_energy_with_fermi_level_at_valence_band_top_eV": {"0": 0.33}, "formation_energy_with_fermi_level_in_mid_gap_eV": 0.33, "growth_for_these_energies": {"favours_the_defect": "most", "chemical_potentials_from_elements_at_0_K_eV": {"Se": 0.0}, "in_equilibrium_with": ["the phases into which the crystal would decompose, in its place", "elemental Se"]}}, "ground_state": {"method": "r²SCAN+rVV10", "program": "our DFT code", "energy_above_hull_meV_per_atom": 67, "magnetic_order": "none"}, "repeats": [{"of": "the study of a defect", "report": ["With r²SCAN+rVV10, our DFT code recomputed the charge states that are stable or nearly so, on VASP's structures, with its own PAW files and elemental energies. The conditions of growth, the permittivity and HSE06's shift of the band edges weren't recomputed. Our DFT code's orbitals weren't examined, so VASP's runs decide which states count, and which of them move with a band edge. VASP's values are in brackets. Counting from the valence-band top, it has no level in the gap. The defect's formation energy in mid-gap is 0.35 eV (0.33 eV).", "VASP finds no donor level, and the states that our DFT code repeated give none. VASP finds no acceptor level, and the states that our DFT code repeated give none."], "run_times": {"this_calculation": ["Our DFT code, r²SCAN+rVV10 single point, 2 runs (1 k-point): 34 s (47 atoms) and 35 s (48 atoms) on 4 vCPUs (AMD EPYC).", "Our DFT code, r²SCAN+rVV10 single point with band energies, 2 runs (12 atoms, 54 k-points): 12 s (bands at 4 k-points) and 20 s (bands at 26 k-points) on 4 vCPUs (AMD EPYC).", "Together these used 6.7 vCPU-minutes."]}}], "notes_on_the_results": {"notes": ["From another starting structure this defect rearranged the whole cell, so a lower form exists, its energies are upper limits, and its levels may be wrong.", "Aligned by the mean electrostatic potential, HSE06's valence-band top lies 0.11 eV below r²SCAN+rVV10's, and its conduction-band bottom 0.26 eV above r²SCAN+rVV10's, whose gap is 0.54 eV with the supercell's settings. These values leave out spin–orbit coupling, which narrows the ground state's gap by 0.44 eV. Unless it is said below, a deep level stays put while those edges move, so its depth changes by that edge's shift.", "The defect is neutral at every Fermi level, with no level in the gap.", "At a charge of 0, its nearest Se (at first 2.37 Å away) moves about 0.35 Å inwards.", "These energies put the crystal 67 meV per atom above its competing phases of other formulas, so it is taken as level with them, which narrows the chemical potentials' range or fixes them.", "No run was made at a negative charge, since the search stops where PBEsol shows no level of the defect's own for more electrons, so such a state isn't ruled out.", "No growth is in equilibrium with so unstable a crystal. Its own atoms' chemical potentials are on average 0.07 eV higher than those that are used, and one element's may be many times that, which would shift the formation energies, but not the levels.", "The remark that a lower form exists rests on runs at a charge of −2 and −4, beyond the charges that were calculated here. So a further charge may be stable, but that doesn't show a lower form at any of these.", "The remaining notes are on the crystal's structure and ground state.", "Another structure of this formula, one from the Materials Project in space group I4/mcm, lies 37 meV per atom below the crystal."]}, "run_times": {"this_property": ["Our DFT code, r²SCAN single point, 2 runs (12 atoms): 8 s (32 k-points) and 10 s (108 k-points) on 4 vCPUs (AMD EPYC).", "Our DFT code, r²SCAN single point with band energies, 3 runs (12 atoms, 54 k-points): from 10 s (bands at 7 k-points) to 17 s (bands at 36 k-points) on 4 vCPUs (AMD EPYC), summing to 40 s.", "Our DFT code, HSE06 single point with band energies (12 atoms, 54 k-points, bands at 2 k-points): 82 s on 16 vCPUs (AMD EPYC).", "Our DFT code, r²SCAN single point with band energies (12 atoms, 54 k-points, bands at 4 k-points): 8 s on 4 vCPUs (AMD EPYC).", "Our DFT code, r²SCAN DFPT Γ-point phonons, permittivity and Born charges with their ground state (12 atoms, 54 k-points, 6×6×6 k-mesh for the density and further k-points of its own for the field's response): 64 s on 16 vCPUs (AMD EPYC).", "pydefect, finite-size charge corrections, 4 runs: 2 s each on 4 vCPUs (AMD EPYC), summing to 8 s.", "Its runs, timed or not, include those on the perfect crystal, and any on an element, but not those behind its hull of competing phases."]}}